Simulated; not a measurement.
{"series": "Scattering at one chosen face of each conductor, with one adsorbed H in the cell", "what_changes": "the conductor, and with it the face", "about": "These values are gathered from the members' own records, and the series may have further members that aren't given here. A pair of members is compared in the methods that have both. The methods disagree on it if two put it in opposite orders, each by more than any stated margin, and it's otherwise too close to tell if one is within that margin. Signs are counted likewise. A percentage is null where the mean size is within the margin. Agreement between methods doesn't show that they're right.", "quantities": [{"quantity": "the defect's cross-section, in Å²", "methods_and_checks": ["Plane-wave PAW DFT in the DFT code gave the probabilities with which the face reflects each Bloch state at the Fermi level of a half-infinite crystal into each other one. Boltzmann's equation then gave what that costs a current along the face, with the crystal's own band velocities and one mean free path for all states. Nothing is fitted. Structures were relaxed in r²SCAN (with rVV10 under a sheet), in cells about 1 nm wide, but for steps and ordered layers. A learned potential first relaxed any defects and roughness, and annealed or melted any cover that was laid at random, which may have ordered. All methods share those structures. Faces and their endings were chosen by their geometry, and not by their energies. drift_lost is 0 for a face that keeps every electron's velocity along it, and 1 for a diffuse one, and it passes 1 where electrons are turned back. One minus it is the specularity that gives a thick film the same resistivity under Fuchs' boundary condition on this crystal's own Fermi surface. That isn't the one that the free-electron formula would fit, nor the share that keeps its wavevector. The added resistivity times the thickness is for one such face on a film that is much thicker than the mean free path, and doesn't depend on that path. Both are means over the current's directions in the face, unless one is named. A point defect's cross-section is the rise in drift_lost over the flat bare face's, times the area for each defect. The atoms are frozen. Left out are roughness on scales beyond the cell, any conduction by surface states or by a covering layer itself, collisions while an electron lingers at the face, and a thin film's own quantised bands. This method missed its lab check. The main method differed from 14 measured rises in resistivity of thin single-crystal films, of 6 elemental metals, by a factor of 1.8 on average (all too low), with a guessed roughness or cover and the other face diffuse. In the one magnet it was over fourfold too low. It differed from 12 measured effects of covering or roughening a face by a factor of 2.0 on average, and on differences between one metal's covers did hardly better than predicting none. Nearly all of those measurements are from one laboratory. No compound has a firm check. Earlier calculations of scattering at faces missed too. For adsorbates in eight small cells, a cutoff of 570 eV, a thicker slab and a denser self-consistent mesh each moved drift_lost by at most 1.5%, four times the summed k-points by at most 3% (but one bare face's by 7%), and a deeper and finer relaxation by at most 6%. Cells 1.5 times as wide moved it by at most 3% for four rough faces and by +13% for an oxidised one, and raised four lone adsorbates' cross-sections by 0 to 23%. A smearing of 0.2 eV can itself change a face's reflections. Quantum wave packets, in tight-binding models fitted to DFT, were run on wide unrelaxed films 4 to 10 nm thick, with a lifetime of 15 fs. Their rise over the bulk's resistivity was the following multiple of this model's for the same finite film: 1.07 to 1.4 for rough Cu(111) and Cu(100), 1.4 to 1.6 for rough Rh(111), 1.6 to 2.4 for rough Mo(100), 0.8 to 0.9 for flat Cu(111), 1.2 to 1.3 for flat Rh(111), and 1.6 to 1.9 for flat Mo(100). On flat Cu(100) they gave a rise of 2 to 4%, where this model gives under 0.5%."], "members": [{"member": "Cu(111)", "note": "It has one in each 89 Å².", "PBEsol": 15.1, "LAK": 15.6}, {"member": "Al(111)", "note": "It has one in each 111 Å².", "r²SCAN": 3.9, "PBEsol": 3.6, "LAK": 4.0}, {"member": "Al3Hf(112)", "note": "It has one in each 116 Å².", "r²SCAN": 11.2, "PBEsol": 10.2, "LAK": 11.2, "PBEsol+SOC": 10.7}, {"member": "Al3Li(111)", "note": "It has one in each 111 Å².", "r²SCAN": 0.4, "PBEsol": 1.2, "LAK": 0.1}, {"member": "Al3Lu(111)", "note": "It has one in each 120 Å².", "r²SCAN": -2.7, "PBEsol": -3.2, "LAK": -1.9}, {"member": "Al3Ti(112)", "note": "It has one in each 110 Å².", "r²SCAN": 10.8, "PBEsol": 10.5, "LAK": 10.5}, {"member": "Al3Y(0001)", "note": "It has one in each 137 Å².", "r²SCAN": 21.5, "PBEsol": 22.7, "LAK": 21.7}, {"member": "AuAl(010)", "note": "It has one in each 160 Å². Its own record has a doubt."}, {"member": "AuAl2(110)", "note": "It has one in each 153 Å². In this cell the flat bare face is reconstructed, with its outermost atoms 0.11 Å rms off the crystal's period. It may differ in another cell or when warm.", "r²SCAN": 16.3, "PBEsol": 15.9, "LAK": 16.3}, {"member": "B2-RuSi(110)", "note": "It has one in each 96 Å². Its own record has a doubt."}, {"member": "Co(0001)"}, {"member": "CoAl(110)"}, {"member": "CoSi2(111), ending in Si that lies 0.77 Å above the next layer, of Co", "note": "It has one in each 147 Å².", "r²SCAN": 7.8, "PBEsol": 7.3, "LAK": 7.6}, {"member": "Cr3Si(100), ending in Cr and Si"}, {"member": "Cu3Al(100)", "note": "It has one in each 92 Å².", "r²SCAN": 13.3, "PBEsol": 12.3, "LAK": 12.6}, {"member": "CuAl(001), ending in Al that lies 0.22 Å above the next layer, of Al (cut 1)", "note": "It has one in each 146 Å². In this cell the flat bare face is reconstructed, with its outermost atoms 0.42 Å rms off the crystal's period. It may differ in another cell or when warm. Even the face's atoms over 4.8 Å from the defect moved by 0.32 Å rms, so its cross-section may include a change of the whole cell's reconstruction, and not be a lone defect's.", "r²SCAN": 4.5, "PBEsol": 3.7, "LAK": 4.8}, {"member": "CuAl2(110), ending in Al that lies 1.35 Å above the next layer, of Al (cut 1)", "note": "It has one in each 163 Å².", "r²SCAN": 8.9, "PBEsol": 8.3, "LAK": 8.9}, {"member": "Ir(111)", "note": "It has one in each 102 Å².", "r²SCAN": 10.7, "PBEsol": 10.0, "LAK": 12.0, "PBEsol+SOC": 10.0}, {"member": "IrAl(110)", "note": "It has one in each 101 Å². Its own record has a doubt."}, {"member": "L12-Al3Zr(111)", "note": "It has one in each 116 Å². Its own record has a doubt."}, {"member": "Mo(110)", "note": "It has one in each 112 Å².", "r²SCAN": 8.1, "PBEsol": 8.6, "LAK": 9.4}, {"member": "Mo3Si(100), ending in Mo and Si", "note": "It has one in each 95 Å².", "r²SCAN": 18.5, "PBEsol": 18.3, "LAK": 18.3}, {"member": "Ni(111)"}, {"member": "Ni2Al3(11-20)", "note": "It has one in each 135 Å².", "r²SCAN": 9.9, "PBEsol": 10.2, "LAK": 9.3}, {"member": "NiAl(110)", "note": "It has one in each 93 Å².", "r²SCAN": 10.0, "PBEsol": 9.6, "LAK": 9.9}, {"member": "NiSi(010)", "note": "It has one in each 114 Å².", "r²SCAN": 26.3, "PBEsol": 25.2, "LAK": 25.6}, {"member": "NiSi2(111), ending in Si that lies 0.78 Å above the next layer, of Ni", "note": "It has one in each 151 Å².", "r²SCAN": 2.2, "PBEsol": 1.9, "LAK": 2.3}, {"member": "OsAl(110)", "note": "It has one in each 102 Å². In this cell the flat bare face is reconstructed, with its outermost atoms 0.16 Å rms off the crystal's period. It may differ in another cell or when warm.", "r²SCAN": 6.5, "PBEsol": 7.0, "PBEsol+SOC": 8.3}, {"member": "Pd2Si(0001), ending in Pd and Si that lies 1.75 Å above the next layer, of Pd and Si (cut 1)", "note": "It has one in each 145 Å².", "r²SCAN": 23.7, "PBEsol": 23.9, "LAK": 23.2}, {"member": "PdSi(010)", "note": "It has one in each 137 Å².", "r²SCAN": 25.7, "PBEsol": 25.5, "LAK": 24.4}, {"member": "Pt2Al3(01-12)", "note": "It has one in each 151 Å².", "PBEsol": 7.3, "LAK": 7.5, "PBEsol+SOC": 6.9}, {"member": "Pt2Si(112)", "note": "It has one in each 137 Å².", "r²SCAN": 7.0, "PBEsol": 7.2, "LAK": 6.9, "PBEsol+SOC": 8.0}, {"member": "PtAl2(110)", "note": "It has one in each 148 Å².", "r²SCAN": 18.3, "PBEsol": 18.3, "LAK": 18.5, "PBEsol+SOC": 18.8}, {"member": "PtSi(010)", "note": "It has one in each 134 Å².", "r²SCAN": 32.8, "PBEsol": 33.7, "LAK": 31.7, "PBEsol+SOC": 33.5}, {"member": "Rh(111)", "note": "It has one in each 100 Å².", "r²SCAN": 2.0, "PBEsol": 1.9, "LAK": 2.2}, {"member": "Rh2Si(010)", "note": "It has one in each 80 Å². Its own record has a doubt."}, {"member": "RhAl(110)", "note": "It has one in each 100 Å². Its own record has a doubt.", "r²SCAN": 0.9, "PBEsol": 1.0, "LAK": 0.5}, {"member": "RhSi(010)", "note": "It has one in each 141 Å².", "r²SCAN": 5.5, "PBEsol": 6.1, "LAK": 4.9}, {"member": "Ru(0001)", "note": "It has one in each 101 Å².", "r²SCAN": 8.3, "PBEsol": 7.2, "LAK": 8.2}, {"member": "Ru2Al3(110)", "note": "It has one in each 155 Å².", "r²SCAN": 22.0, "PBEsol": 21.5, "LAK": 23.6}, {"member": "RuAl(110)", "note": "It has one in each 101 Å².", "r²SCAN": 5.0, "PBEsol": 5.0, "LAK": 5.8}, {"member": "ScAl(110)", "note": "It has one in each 129 Å². In this cell the flat bare face is reconstructed, with its outermost atoms 0.30 Å rms off the crystal's period. It may differ in another cell or when warm.", "r²SCAN": 12.2, "PBEsol": 11.5, "LAK": 9.6}, {"member": "TiAl(111)", "note": "It has one in each 111 Å².", "r²SCAN": 1.8, "PBEsol": 1.8, "LAK": 2.5}, {"member": "TiSi2(001)", "note": "It has one in each 157 Å². In this cell the flat bare face is reconstructed, with its outermost atoms 0.16 Å rms off the crystal's period. It may differ in another cell or when warm.", "r²SCAN": 19.2, "PBEsol": 18.4, "LAK": 20.3}, {"member": "V3Si(100), ending in Si and V"}, {"member": "VSi2(0001)"}, {"member": "W(110)", "note": "It has one in each 114 Å².", "PBEsol": 7.3, "LAK": 5.1}, {"member": "Zr3Al(111)"}]}, {"quantity": "the rise in resistivity times thickness for one defect on each nm², in µΩ cm nm", "methods_and_checks": ["Plane-wave PAW DFT in the DFT code gave the probabilities with which the face reflects each Bloch state at the Fermi level of a half-infinite crystal into each other one. Boltzmann's equation then gave what that costs a current along the face, with the crystal's own band velocities and one mean free path for all states. Nothing is fitted. Structures were relaxed in r²SCAN (with rVV10 under a sheet), in cells about 1 nm wide, but for steps and ordered layers. A learned potential first relaxed any defects and roughness, and annealed or melted any cover that was laid at random, which may have ordered. All methods share those structures. Faces and their endings were chosen by their geometry, and not by their energies. drift_lost is 0 for a face that keeps every electron's velocity along it, and 1 for a diffuse one, and it passes 1 where electrons are turned back. One minus it is the specularity that gives a thick film the same resistivity under Fuchs' boundary condition on this crystal's own Fermi surface. That isn't the one that the free-electron formula would fit, nor the share that keeps its wavevector. The added resistivity times the thickness is for one such face on a film that is much thicker than the mean free path, and doesn't depend on that path. Both are means over the current's directions in the face, unless one is named. A point defect's cross-section is the rise in drift_lost over the flat bare face's, times the area for each defect. The atoms are frozen. Left out are roughness on scales beyond the cell, any conduction by surface states or by a covering layer itself, collisions while an electron lingers at the face, and a thin film's own quantised bands. This method missed its lab check. The main method differed from 14 measured rises in resistivity of thin single-crystal films, of 6 elemental metals, by a factor of 1.8 on average (all too low), with a guessed roughness or cover and the other face diffuse. In the one magnet it was over fourfold too low. It differed from 12 measured effects of covering or roughening a face by a factor of 2.0 on average, and on differences between one metal's covers did hardly better than predicting none. Nearly all of those measurements are from one laboratory. No compound has a firm check. Earlier calculations of scattering at faces missed too. For adsorbates in eight small cells, a cutoff of 570 eV, a thicker slab and a denser self-consistent mesh each moved drift_lost by at most 1.5%, four times the summed k-points by at most 3% (but one bare face's by 7%), and a deeper and finer relaxation by at most 6%. Cells 1.5 times as wide moved it by at most 3% for four rough faces and by +13% for an oxidised one, and raised four lone adsorbates' cross-sections by 0 to 23%. A smearing of 0.2 eV can itself change a face's reflections. Quantum wave packets, in tight-binding models fitted to DFT, were run on wide unrelaxed films 4 to 10 nm thick, with a lifetime of 15 fs. Their rise over the bulk's resistivity was the following multiple of this model's for the same finite film: 1.07 to 1.4 for rough Cu(111) and Cu(100), 1.4 to 1.6 for rough Rh(111), 1.6 to 2.4 for rough Mo(100), 0.8 to 0.9 for flat Cu(111), 1.2 to 1.3 for flat Rh(111), and 1.6 to 1.9 for flat Mo(100). On flat Cu(100) they gave a rise of 2 to 4%, where this model gives under 0.5%."], "members": [{"member": "Cu(111)", "note": "It has one in each 89 Å².", "r²SCAN": 1.81, "PBEsol": 1.75, "LAK": 1.83}, {"member": "Al(111)", "note": "It has one in each 111 Å².", "r²SCAN": 0.37, "PBEsol": 0.32, "LAK": 0.39}, {"member": "Al3Hf(112)", "note": "It has one in each 116 Å².", "r²SCAN": 2.96, "PBEsol": 2.7}, {"member": "Al3Li(111)", "note": "It has one in each 111 Å².", "r²SCAN": 0.05, "PBEsol": 0.17, "LAK": 0.02}, {"member": "Al3Lu(111)", "note": "It has one in each 120 Å².", "r²SCAN": -0.59, "PBEsol": -0.68}, {"member": "Al3Ti(112)", "note": "It has one in each 110 Å².", "PBEsol": 2.65, "LAK": 2.65}, {"member": "Al3Y(0001)", "note": "It has one in each 137 Å².", "r²SCAN": 12.92, "PBEsol": 13.81, "LAK": 12.45}, {"member": "AuAl(010)", "note": "It has one in each 160 Å². Its own record has a doubt."}, {"member": "AuAl2(110)", "note": "It has one in each 153 Å². In this cell the flat bare face is reconstructed, with its outermost atoms 0.11 Å rms off the crystal's period. It may differ in another cell or when warm.", "PBEsol": 2.79, "PBEsol+SOC": 3.09}, {"member": "B2-RuSi(110)", "note": "It has one in each 96 Å². Its own record has a doubt."}, {"member": "Co(0001)"}, {"member": "CoAl(110)"}, {"member": "CoSi2(111), ending in Si that lies 0.77 Å above the next layer, of Co", "note": "It has one in each 147 Å².", "r²SCAN": 1.48, "PBEsol": 1.36, "LAK": 1.45}, {"member": "Cr3Si(100), ending in Cr and Si"}, {"member": "Cu3Al(100)", "note": "It has one in each 92 Å².", "r²SCAN": 2.23, "PBEsol": 1.98, "LAK": 2.23}, {"member": "CuAl(001), ending in Al that lies 0.22 Å above the next layer, of Al (cut 1)", "note": "It has one in each 146 Å². In this cell the flat bare face is reconstructed, with its outermost atoms 0.42 Å rms off the crystal's period. It may differ in another cell or when warm. Even the face's atoms over 4.8 Å from the defect moved by 0.32 Å rms, so its cross-section may include a change of the whole cell's reconstruction, and not be a lone defect's.", "r²SCAN": 1.05, "PBEsol": 0.85, "LAK": 1.12}, {"member": "CuAl2(110), ending in Al that lies 1.35 Å above the next layer, of Al (cut 1)", "note": "It has one in each 163 Å².", "r²SCAN": 1.16, "PBEsol": 1.04, "LAK": 1.2}, {"member": "Ir(111)", "note": "It has one in each 102 Å².", "r²SCAN": 0.63, "PBEsol": 0.59, "LAK": 0.71}, {"member": "IrAl(110)", "note": "It has one in each 101 Å². Its own record has a doubt."}, {"member": "L12-Al3Zr(111)", "note": "It has one in each 116 Å². Its own record has a doubt."}, {"member": "Mo(110)", "note": "It has one in each 112 Å².", "r²SCAN": 0.86, "PBEsol": 0.89, "LAK": 1.03}, {"member": "Mo3Si(100), ending in Mo and Si", "note": "It has one in each 95 Å².", "r²SCAN": 3.69, "PBEsol": 3.64, "LAK": 3.69}, {"member": "Ni(111)"}, {"member": "Ni2Al3(11-20)", "note": "It has one in each 135 Å².", "r²SCAN": 3.02, "PBEsol": 2.85, "LAK": 2.94}, {"member": "NiAl(110)", "note": "It has one in each 93 Å².", "r²SCAN": 1.38, "PBEsol": 1.32, "LAK": 1.38}, {"member": "NiSi(010)", "note": "It has one in each 114 Å².", "r²SCAN": 5.71, "PBEsol": 5.47, "LAK": 5.56}, {"member": "NiSi2(111), ending in Si that lies 0.78 Å above the next layer, of Ni", "note": "It has one in each 151 Å².", "PBEsol": 0.54, "LAK": 0.71}, {"member": "OsAl(110)", "note": "It has one in each 102 Å². In this cell the flat bare face is reconstructed, with its outermost atoms 0.16 Å rms off the crystal's period. It may differ in another cell or when warm.", "r²SCAN": 0.71, "PBEsol": 0.76, "LAK": 0.78, "PBEsol+SOC": 0.96}, {"member": "Pd2Si(0001), ending in Pd and Si that lies 1.75 Å above the next layer, of Pd and Si (cut 1)", "note": "It has one in each 145 Å².", "r²SCAN": 11.81, "PBEsol": 12.38, "LAK": 11.16}, {"member": "PdSi(010)", "note": "It has one in each 137 Å².", "r²SCAN": 5.92, "PBEsol": 5.96, "LAK": 5.52}, {"member": "Pt2Al3(01-12)", "note": "It has one in each 151 Å².", "r²SCAN": 2.13, "PBEsol": 2.08, "LAK": 2.2, "PBEsol+SOC": 2.06}, {"member": "Pt2Si(112)", "note": "It has one in each 137 Å².", "r²SCAN": 2.11, "PBEsol": 2.16, "LAK": 2.08, "PBEsol+SOC": 2.5}, {"member": "PtAl2(110)", "note": "It has one in each 148 Å².", "r²SCAN": 2.66, "PBEsol": 2.66, "LAK": 2.69}, {"member": "PtSi(010)", "note": "It has one in each 134 Å².", "r²SCAN": 9.54, "PBEsol": 10.08, "LAK": 9.08, "PBEsol+SOC": 9.3}, {"member": "Rh(111)", "note": "It has one in each 100 Å².", "r²SCAN": 0.1, "PBEsol": 0.1, "LAK": 0.11}, {"member": "Rh2Si(010)", "note": "It has one in each 80 Å². Its own record has a doubt."}, {"member": "RhAl(110)", "note": "It has one in each 100 Å². Its own record has a doubt.", "r²SCAN": 0.24, "PBEsol": 0.27, "LAK": 0.15}, {"member": "RhSi(010)", "note": "It has one in each 141 Å².", "r²SCAN": 10.93, "PBEsol": 11.75, "LAK": 10.01}, {"member": "Ru(0001)", "note": "It has one in each 101 Å².", "r²SCAN": 0.6, "PBEsol": 0.52, "LAK": 0.59}, {"member": "Ru2Al3(110)", "note": "It has one in each 155 Å².", "r²SCAN": 11.22, "PBEsol": 10.66, "LAK": 12.08}, {"member": "RuAl(110)", "note": "It has one in each 101 Å².", "r²SCAN": 0.55, "PBEsol": 0.54, "LAK": 0.64}, {"member": "ScAl(110)", "note": "It has one in each 129 Å². In this cell the flat bare face is reconstructed, with its outermost atoms 0.30 Å rms off the crystal's period. It may differ in another cell or when warm.", "r²SCAN": 4.6, "PBEsol": 4.37, "LAK": 3.71}, {"member": "TiAl(111)", "note": "It has one in each 111 Å².", "r²SCAN": 0.33, "PBEsol": 0.33, "LAK": 0.45}, {"member": "TiSi2(001)", "note": "It has one in each 157 Å². In this cell the flat bare face is reconstructed, with its outermost atoms 0.16 Å rms off the crystal's period. It may differ in another cell or when warm.", "r²SCAN": 3.15, "PBEsol": 3.04, "LAK": 3.32}, {"member": "V3Si(100), ending in Si and V"}, {"member": "VSi2(0001)"}, {"member": "W(110)", "note": "It has one in each 114 Å².", "r²SCAN": 1.08, "PBEsol": 0.98, "LAK": 0.84, "PBEsol+SOC": 1.0}, {"member": "Zr3Al(111)"}]}]}